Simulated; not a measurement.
{"formula": "Ba2PdCuZn6", "space_group": "Fm-3m", "property": "Bader charges", "method": {"name": "r²SCAN, with Bader's analysis of the density", "program": "our DFT code", "known_error": "In our tests on over 100 crystals, our DFT code's and VASP's mean charges of an element differed by 0.01 e in the median, and by about 0.3 e at most, in perchlorates, where our DFT code's match a calculation with all the electrons."}, "notes": ["A Bader charge is not an oxidation state: in a salt it's usually smaller, and in an alloy it also counts how the atoms share the space.", "Our own script averages the atoms' charges, and gives any maximum of the density on a bond between two like atoms of a non-metal or metalloid to those atoms.", "Electrons between the atoms, as in an electride, count as an atom's unless the density has a maximum there."], "values": {"mean_charges_e": {"Ba": 1.17, "Pd": -1.02, "Cu": -0.59, "Zn": -0.12}, "mean_basin_volumes_Å3": {"Ba": 28.1, "Pd": 23.0, "Cu": 16.8, "Zn": 21.6}}, "structure": {"cell": {"a": 9.661}, "sites": [["Ba", "8c", 0.25, 0.25, 0.25], ["Pd", "4a", 0, 0, 0], ["Cu", "4b", 0.5, 0.5, 0.5], ["Zn", "24e", 0.2546, 0, 0]], "relaxed_in": "r²SCAN", "starting_structure": "a calculated one from the Alexandria database"}, "ground_state": {"method": "r²SCAN", "program": "our DFT code", "energy_above_hull_meV_per_atom": 102, "magnetic_order": "none"}, "run_times": {"this_property": ["Our DFT code, r²SCAN single point with Bader charges (10 atoms, 432 k-points): 22 s on 4 vCPUs (AMD EPYC)."]}}